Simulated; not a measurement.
{"formula": "Ba2SnO4", "space_group": "I4/mmm", "property": "Seebeck coefficient against doping and temperature", "of": {"carriers": "electrons"}, "method": {"name": "Boltzmann equation at a constant relaxation time, on HSE06's bands with spin–orbit coupling, as our own script fitted them to its levels and r²SCAN's", "program": "The DFT code and BoltzTraP2 26.3.1", "known_error": "In our only tests with gaps over 1 eV in r²SCAN, on three oxides and TiCoSb, whose gaps reach 2.2 eV, it fell short of all 14 measured coefficients, typically by a third."}, "notes": ["BoltzTraP2 interpolated the bands from 193 k-points that symmetry leaves distinct, and misses further points near the edges by about 1 meV.", "Each mass is that of one parabolic band with as many electrons and the same conductivity or Seebeck coefficient.", "The values without an axis are for grains of all orientations side by side.", "While one sign of carrier conducts, the coefficient depends on how the relaxation time changes with energy, and not on its length. The second set of values has scattering in proportion to the density of states, which in doped crystals missed measurements by more, nearly always falling short, and sometimes had the wrong sign.", "The highest power factor is sought among the dopings of 10¹⁷ to 10²¹ per cm³ that give the coefficient the carriers' own sign, and leave the Fermi level within 0.5 eV of the gap.", "Doping only moves the Fermi level in the static crystal's bands, which is crude at 10²¹ per cm³. Phonon drag and polarons are left out, and whether the crystal can be so doped or so heated isn't calculated.", "The remaining notes are on the crystal's structure and ground state.", "The gap in r²SCAN is typically 20 to 30% too narrow, by our tests."], "caution": "Some of these results are doubtful; see the notes after them.", "structure": {"cell": {"a": 4.159, "c": 13.311}, "sites": [["Ba", "4e", 0, 0, 0.3538], ["Sn", "2a", 0, 0, 0], ["O", "4c", 0, 0.5, 0], ["O", "4e", 0, 0, 0.1552]], "relaxed_in": "r²SCAN", "starting_structure": "a measured one from the Crystallography Open Database"}, "values": {"net_doping_per_cm3": [1e+18, 1e+19, 1e+20, 1e+21], "seebeck_coefficient_microvolt_per_K": {"300 K": [-368, -181, -53, null], "600 K": [-459, -265, -101, null], "900 K": [-514, -318, -141, null]}, "seebeck_coefficient_with_scattering_by_density_of_states_microvolt_per_K": {"300 K": [-318, -139, -31, null], "600 K": [-408, -216, -63, null], "900 K": [-458, -263, -91, null]}, "seebeck_coefficient_by_axis_microvolt_per_K": {"a": {"300 K": [-369, -182, -55, null], "600 K": [-462, -268, -106, null], "900 K": [-519, -324, -149, null]}, "c": {"300 K": [-365, -178, -49, null], "600 K": [-452, -258, -91, null], "900 K": [-500, -304, -122, null]}}, "conductivity_over_relaxation_time_1e18_per_ohm_m_s": {"300 K": [0.073, 0.72, 6.7, null], "600 K": [0.07, 0.7, 6.5, null], "900 K": [0.067, 0.67, 6.3, null]}, "conductivity_over_relaxation_time_by_axis_1e18_per_ohm_m_s": {"a": {"300 K": [0.075, 0.74, 7.1, null], "600 K": [0.073, 0.72, 7.0, null], "900 K": [0.071, 0.71, 6.9, null]}, "c": {"300 K": [0.071, 0.69, 6.0, null], "600 K": [0.065, 0.65, 5.7, null], "900 K": [0.06, 0.59, 5.2, null]}}, "fermi_level_above_the_conduction_band_bottom_eV": {"300 K": [-0.04, 0.03, 0.2, null], "600 K": [-0.15, -0.02, 0.18, null], "900 K": [-0.27, -0.08, 0.16, null]}, "conductivity_mass_in_electron_masses": {"300 K": [0.38, 0.39, 0.42, null], "600 K": [0.4, 0.4, 0.43, null], "900 K": [0.42, 0.42, 0.45, null]}, "seebeck_mass_in_electron_masses": {"300 K": [0.38, 0.38, 0.39, null], "600 K": [0.38, 0.38, 0.39, null], "900 K": [0.39, 0.39, 0.4, null]}, "highest_power_factor_over_relaxation_time_1e10_W_per_m_K2_s": {"300 K": 2.5, "600 K": 7.0, "900 K": 13}, "doping_at_that_power_factor_per_cm3": {"300 K": 2e+19, "600 K": 6e+19, "900 K": 1e+20}, "seebeck_coefficient_at_that_power_factor_microvolt_per_K": {"300 K": -130, "600 K": -136, "900 K": -132}, "gap_of_these_bands_eV": 4.37}, "ground_state": {"method": "r²SCAN", "program": "dft", "energy_above_hull_meV_per_atom": 0, "magnetic_order": "none"}, "notes_on_the_results": {"notes": ["The bands are r²SCAN's, corrected by a fit to HSE06's own levels at 48 k-points. Near the edges the fit misses a point that is left out of it by about 8 meV, on average.", "The bands have a gap of 4.37 eV, against a gap of 3.45 eV in r²SCAN with spin–orbit coupling.", "Within 0.3 eV of their bottom, the conduction bands have minima at Γ (one valley). Near the valence band's top the fit misses one of HSE06's own levels by 29 meV.", "A null Seebeck coefficient at one doping is where the Fermi level would lie over 0.5 eV beyond the gap, which wasn't calculated."]}, "run_times": {"this_property": ["r²SCAN+SOC single point with band energies, 3 runs (7 atoms, 72 k-points): from 11 s (bands at 48 k-points) to 17 s (bands at 131 k-points) on 16 vCPUs (AMD EPYC), summing to 41 s.", "r²SCAN+SOC single point with band energies, 2 runs (7 atoms, 72 k-points): 18 s (bands at 12 k-points) and 23 s (bands at 19 k-points) on 4 vCPUs (Intel Xeon).", "Gaussian-process model of a hybrid's correction to the bands, 3 runs: 1 to 2 s each on 4 vCPUs (AMD EPYC), summing to 4 s.", "HSE06+SOC single point with band energies, 2 runs (7 atoms, 75 k-points, light settings): 6.0 min (bands at 16 k-points) and 6.8 min (bands at 20 k-points) on 16 vCPUs (AMD EPYC).", "BoltzTraP2, band interpolation and Boltzmann transport (7 atoms, 9 bands, 193 irreducible k-points): 5 s on 4 vCPUs (AMD EPYC).", "BoltzTraP2, band interpolation and search for valleys (7 atoms, 9 bands, 193 irreducible k-points): 3 s on 4 vCPUs (AMD EPYC).", "Together these used 3.7 vCPU-hours."]}}